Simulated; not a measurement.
{"formula": "Mn2Ge3O8", "space_group": "C2/m", "property": "phonon spectrum", "method": {"name": "harmonic phonons by finite displacements in r²SCAN+U", "program": "The DFT code for the forces and phonopy 4.13 for the interpolation, with our own scripts for the force constants and sums", "known_error": "In our tests of r²SCAN on magnetic insulators, mostly with a U, the highest optical frequency at Γ, without any longitudinal shift, was typically 1% from the measured one and at worst 35% (17 crystals), and the entropy, which lacks the spins' part, up to 22% too low (4)."}, "notes": ["The force constants are from frozen waves at 6 distinct wavevectors, on a superlattice that is at least 9 Å across.", "The LO–TO splitting is from Born charges and ε∞ found by perturbation theory with PBEsol+U, on the crystal as relaxed in PBEsol+U, with a U of 3.9 eV on Mn, so the longitudinal modes and the highest frequency are less sure than the rest.", "The optical frequencies at Γ are without the shift of the longitudinal modes.", "On a superlattice under 10 Å across the displacements may be off by 5% or more, since it has few of the long waves on which they rest.", "The sums over the modes are given whether or not the crystal survives to each temperature, and leave out anharmonicity, thermal expansion and the spins' part.", "An instability between the calculated wavevectors could be missed, as could a weak one to a uniform strain.", "The Debye temperature is that of a Debye spectrum with the same mean frequency, and can lie far from the usual one, which rests on the sound waves.", "The dispersion's lines are in the reciprocal axes of the conventional cell, and run from Γ up to the wave that doubles the primitive cell. A point with * is interpolated, which is least sure for the lowest branches, and can make a real mode imaginary. At ζ = 0 the longitudinal modes have their shift for that direction. On a superlattice under 10 Å across, a low mode with * can be off by half or more, as one was in our test of HfVGe.", "Wavevectors q are in the reciprocal axes of the conventional cell.", "The remaining notes are on the crystal's structure and ground state.", "In our tests on oxides of divalent Mn or Ni, the gap in r²SCAN with a U was mostly too narrow, by up to 1.8 eV.", "r²SCAN+U can choose the wrong magnetic order, or give one to a crystal that really has none."], "structure": {"cell": {"a": 10.498, "b": 5.771, "c": 4.881, "beta": 109.36}, "sites": [["Mn", "4i", 0.2809, 0, 0.8461], ["Ge", "2a", 0, 0, 0], ["Ge", "4h", 0, 0.2629, 0.5], ["O", "4i", 0.1007, 0, 0.4046], ["O", "4i", 0.3935, 0, 0.5618], ["O", "8j", 0.1067, 0.2236, 0.8926]], "relaxed_in": "r²SCAN+U (U = 1.7 eV on Mn)", "starting_structure": "a calculated one from the Alexandria database"}, "values": {"has_imaginary_modes": false, "highest_frequency_cm-1": 751, "optical_frequencies_at_gamma_cm-1": [154, 170, 174, 191, 192, 192, 196, 222, 246, 253, 287, 301, 344, 350, 371, 381, 385, 407, 408, 431, 431, 475, 493, 507, 538, 542, 544, 570, 596, 614, 623, 629, 636, 694, 696, 727], "highest_longitudinal_frequency_at_gamma_cm-1": 735, "frequencies_at_zone_boundary_cm-1": {"q = (1, 0, 0)": [50, 55, 149, 154, 158, 166, 177, 179, 193, 220, 220, 245, 256, 278, 291, 331, 363, 378, 381, 382, 407, 416, 432, 436, 463, 474, 502, 539, 548, 576, 600, 602, 603, 628, 643, 682, 696, 733, 741], "q = (1/2, 1/2, 0)": [104, 112, 115, 142, 159, 174, 187, 196, 198, 213, 237, 243, 248, 268, 290, 343, 344, 357, 390, 396, 400, 419, 438, 455, 494, 512, 521, 543, 561, 584, 586, 602, 606, 644, 655, 677, 687, 703, 728], "q = (1, 0, 1/2)": [104, 126, 142, 146, 163, 168, 170, 180, 185, 198, 212, 270, 279, 280, 306, 311, 333, 337, 356, 398, 411, 426, 431, 446, 476, 504, 530, 549, 550, 576, 587, 589, 604, 620, 652, 680, 684, 708, 751], "q = (1/2, 1/2, 1/2)": [110, 129, 135, 137, 168, 171, 178, 187, 199, 209, 242, 244, 268, 290, 329, 331, 333, 344, 353, 361, 389, 426, 442, 482, 499, 508, 524, 538, 554, 566, 579, 608, 620, 634, 645, 672, 690, 705, 733], "q = (0, 0, 1/2)": [116, 126, 127, 137, 155, 165, 165, 192, 194, 211, 211, 263, 278, 286, 288, 310, 331, 351, 355, 386, 417, 417, 428, 447, 486, 505, 533, 559, 573, 578, 580, 600, 605, 644, 651, 670, 680, 710, 732]}, "dispersion_cm-1": {"(ζ, 0, 0)": {"ζ = 0": [0, 0, 0, 154, 170, 174, 191, 192, 195, 197, 246, 253, 287, 293, 301, 346, 350, 371, 381, 388, 407, 408, 431, 434, 475, 493, 507, 542, 544, 565, 570, 611, 623, 629, 636, 669, 696, 727, 731], "ζ = 1/2*": [33, 34, 113, 159, 162, 162, 176, 182, 193, 215, 229, 257, 271, 289, 293, 340, 357, 376, 381, 384, 407, 411, 429, 437, 474, 475, 505, 540, 544, 577, 581, 607, 621, 626, 639, 674, 696, 731, 736], "ζ = 1": [50, 55, 149, 154, 158, 166, 177, 179, 193, 220, 220, 245, 256, 278, 291, 331, 363, 378, 381, 382, 407, 416, 432, 436, 463, 474, 502, 539, 548, 576, 600, 602, 603, 628, 643, 682, 696, 733, 741]}, "(0, ζ, 0)": {"ζ = 0": [0, 0, 0, 154, 171, 174, 191, 192, 192, 197, 222, 253, 257, 287, 301, 344, 354, 371, 381, 385, 408, 431, 431, 475, 493, 494, 538, 542, 544, 559, 596, 614, 621, 623, 629, 687, 694, 696, 727], "ζ = 1/2*": [80, 111, 131, 148, 149, 172, 187, 198, 199, 221, 225, 248, 249, 268, 292, 342, 344, 359, 383, 393, 406, 419, 438, 458, 496, 510, 531, 532, 570, 579, 587, 596, 605, 638, 665, 675, 688, 702, 729], "ζ = 1": [50, 55, 149, 154, 158, 166, 177, 179, 193, 220, 220, 245, 256, 278, 291, 331, 363, 378, 381, 382, 407, 416, 432, 436, 463, 474, 502, 539, 548, 576, 600, 602, 603, 628, 643, 682, 696, 733, 741]}, "(0, 0, ζ)": {"ζ = 0": [0, 0, 0, 154, 170, 174, 191, 192, 196, 201, 226, 246, 253, 287, 301, 350, 358, 371, 381, 393, 407, 425, 431, 475, 475, 493, 507, 542, 544, 570, 590, 612, 623, 629, 636, 693, 696, 700, 727], "ζ = 1/4*": [58, 71, 127, 155, 162, 170, 172, 181, 189, 212, 227, 228, 266, 296, 306, 331, 340, 357, 374, 391, 412, 415, 436, 460, 477, 501, 517, 549, 554, 579, 582, 609, 612, 634, 648, 680, 689, 706, 730], "ζ = 1/2": [116, 126, 127, 137, 155, 165, 165, 192, 194, 211, 211, 263, 278, 286, 288, 310, 331, 351, 355, 386, 417, 417, 428, 447, 486, 505, 533, 559, 573, 578, 580, 600, 605, 644, 651, 670, 680, 710, 732]}}, "density_of_states": {"bin_width_cm-1": 40, "percent_of_modes": [0, 1, 3, 8, 10, 6, 5, 5, 7, 7, 7, 3, 6, 6, 6, 7, 5, 5, 3]}, "mean_frequency_cm-1": 397, "mean_frequency_by_element_cm-1": {"Mn": 193, "Ge": 284, "O": 490}, "debye_temperature_of_the_mean_frequency_K": 761, "widest_gap_cm-1": 0, "zero_point_energy_meV_per_atom": 73.8, "vibrational_free_energy_meV_per_atom": {"50 K": 74, "100 K": 73, "200 K": 66, "298 K": 52, "600 K": -24, "1000 K": -179}, "vibrational_entropy_J_per_K_mol_atoms": {"50 K": 0.7, "100 K": 3.3, "200 K": 10.0, "298 K": 16.4, "600 K": 31.0, "1000 K": 43.0}, "isochoric_heat_capacity_J_per_K_mol_atoms": {"50 K": 1.8, "100 K": 6.2, "200 K": 13.7, "298 K": 18.1, "600 K": 22.8, "1000 K": 24.1}, "isochoric_specific_heat_at_298_K_J_per_g_K": 0.518, "mean_on_site_force_constant_N_per_m": {"Mn": 139, "Ge": 446, "O": 250}, "rms_displacement_along_one_axis_at_298_K_Å": {"Mn": 0.075, "Ge": 0.061, "O": 0.073}, "rms_displacement_along_one_axis_at_0_K_Å": {"Mn": 0.042, "Ge": 0.034, "O": 0.051}, "rms_displacement_by_axis_at_298_K_Å": {"Mn": {"a": 0.073, "b": 0.073, "c": 0.078}, "Ge": {"a": 0.067, "b": 0.057, "c": 0.057}, "O": {"a": 0.075, "b": 0.071, "c": 0.071}}}, "ground_state": {"method": "r²SCAN+U", "program": "dft", "energy_above_hull_meV_per_atom": 4, "magnetic_order": "antiferromagnetic"}, "notes_on_the_results": {"notes": ["The zone's boundary is listed only where a wave doubles the cell. The softest mode there has 58% of its kinetic energy on Ge, 30% on O and 12% on Mn, and moves the atoms mostly along c.", "The spectrum has no gap wider than 6 cm⁻¹.", "The forces are those of its calculated antiferromagnetic order at 0 K."]}, "run_times": {"this_property": ["r²SCAN+U single point, 106 runs (spin-polarised): from 22 s (26 atoms, 96 k-points) to 3.0 min (52 atoms, 48 k-points) on 16 vCPUs, summing to 1.9 h.", "PBEsol+U single point (26 atoms, 32 k-points, spin-polarised): 25 s on 4 vCPUs (AMD EPYC).", "PBEsol+U single point (26 atoms, 160 k-points, spin-polarised): 15 s on 16 vCPUs (AMD EPYC).", "PBEsol+U relaxation (26 atoms, 32 k-points, spin-polarised, 6 steps): 14 s on 16 vCPUs (AMD EPYC).", "PBEsol+U single point with band energies, 2 runs (26 atoms, 160 k-points, spin-polarised): 18 s (bands at 22 k-points) and 30 s (bands at 77 k-points) on 16 vCPUs (AMD EPYC).", "PBEsol+U DFPT permittivity and Born charges with their ground state (26 atoms, 64 k-points, further k-points of its own for the field's response, spin-polarised): 42 s on 16 vCPUs (AMD EPYC).", "phonopy, phonon spectrum and thermal properties from given force constants (13 atoms): 19 s on 4 vCPUs (Intel Xeon).", "phonopy, phonon density of states from given force constants (13 atoms): 9 s on 4 vCPUs (Intel Xeon).", "phonopy, phonon dispersion from given force constants (13 atoms): 1 s on 4 vCPUs (Intel Xeon).", "Together these used 31 vCPU-hours."]}}